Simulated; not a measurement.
{"formula": "K3RuCl6", "space_group": "P2_1/c", "property": "Bader charges", "method": {"name": "r²SCAN+rVV10, with Bader's analysis of the density", "program": "our DFT code", "known_error": "In our tests on over 100 crystals, our DFT code's and VASP's mean charges of an element differed by 0.01 e in the median, and by about 0.3 e at most, in perchlorates, where our DFT code's match a calculation with all the electrons."}, "notes": ["A Bader charge is not an oxidation state: in a salt it's usually smaller, and in an alloy it also counts how the atoms share the space.", "Our own script averages the atoms' charges, and gives any maximum of the density on a bond between two like atoms of a non-metal or metalloid to those atoms.", "The remaining notes are on the crystal's structure and ground state.", "Without a U, the gap in r²SCAN+rVV10 of a compound with moments on an open d shell can be several times too narrow.", "r²SCAN+rVV10 can choose the wrong magnetic order, or give one to a crystal that really has none."], "caution": "The crystal's structure or ground state is in some doubt; see the notes after the results.", "values": {"mean_charges_e": {"K": 0.86, "Ru": 1.24, "Cl": -0.64}, "mean_basin_volumes_Å3": {"K": 20.9, "Ru": 13.5, "Cl": 32.2}}, "structure": {"cell": {"a": 6.931, "b": 7.565, "c": 12.336, "beta": 123.46}, "sites": [["K", "2a", 0, 0, 0], ["K", "4e", 0.2884, 0.0865, 0.7565], ["Ru", "2d", 0.5, 0, 0.5], ["Cl", "4e", 0.1807, 0.0237, 0.2814], ["Cl", "4e", 0.2657, 0.6612, 0.0514], ["Cl", "4e", 0.4009, 0.2262, 0.0528]], "relaxed_in": "r²SCAN+rVV10", "starting_structure": "a calculated one from the Alexandria database"}, "ground_state": {"method": "r²SCAN+rVV10", "program": "our DFT code", "energy_above_hull_meV_per_atom": 23, "magnetic_order": "ferromagnetic", "kind_of_order_is_decided_in_this_method": false}, "notes_on_the_results": {"notes": ["The remaining notes are on the crystal's structure and ground state.", "The magnetic order is undecided, since the lowest states are too close to rank with confidence.", "The gap depends on the order: in r²SCAN+rVV10 and on the same k-points, another state, with opposed spins and no net moment, has a gap that is 0.07 eV wider.", "The ground state leaves out spin–orbit coupling, which is strong on Ru, and can change or remove the moments, and with them the order and any gap."]}, "run_times": {"this_property": ["Our DFT code, r²SCAN+rVV10 single point with Bader charges (20 atoms, 80 k-points, spin-polarised): 93 s on 16 vCPUs (Intel Xeon)."]}}